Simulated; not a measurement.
{"formula": "CsCoCrCl6", "space_group": "C2", "property": "refractive index and optical absorption", "method": {"name": "r²SCAN+U+rVV10 by independent particles, moved to HSE06's gap, without excitons, local fields, phonons or spin–orbit coupling", "program": "dft", "known_error": "We have no test on magnets, and in our tests on 54 other crystals with direct gaps over 1.2 eV, it missed the refractive index measured below the gap by 3% on average."}, "notes": ["In a magnet one shift for all transitions is crude, and those within an ion's own shell, which colour many such crystals, are missing.", "The onsets share the error of HSE06's gap. In our tests on 44 magnetic insulators of 3d metals, HSE06 missed the measured gap, mostly an edge of absorption, by 0.7 eV on average, and was usually too wide.", "Coordinates of k are in the reciprocal axes of the conventional cell.", "The remaining notes are on the crystal's structure and ground state.", "The crystal's structure is within 0.1 Å of space group P312.", "In our tests on five chlorides and bromides, the gap in r²SCAN with a U was up to 1.5 eV too narrow.", "r²SCAN+U+rVV10 can choose the wrong magnetic order, or give one to a crystal that really has none.", "With a U, an order of the d orbitals can distort a crystal far more than it really does."], "caution": "The crystal's structure or ground state is in some doubt; see the notes after the results.", "structure": {"cell": {"a": 6.183, "b": 10.757, "c": 7.829, "beta": 90.01}, "sites": [["Cs", "2a", 0, 0, 0], ["Co", "2b", 0, 0.3326, 0.5], ["Cr", "2b", 0, 0.6657, 0.5], ["Cl", "4c", 0.1319, 0.5044, 0.6752], ["Cl", "4c", 0.1729, 0.815, 0.674], ["Cl", "4c", 0.188, 0.1782, 0.6724]], "relaxed_in": "r²SCAN+U+rVV10 (U = 2.3 eV on Co and 1 eV on Cr)", "starting_structure": "a calculated one from the Alexandria database"}, "values": {"refractive_index_at_long_wavelengths": 1.75, "electronic_permittivity": 3.07, "refractive_index_at_589_nm": 1.79, "refractive_index_at_589_nm_by_polarisation": {"along c": 1.78, "along a": 1.8, "along b": 1.8}, "birefringence_at_long_wavelengths": 0.021, "birefringence_at_589_nm": 0.027, "abbe_number": 25, "onset_of_direct_absorption_at_1_per_μm_eV": 3.89, "onset_above_band_gap_eV": 0.05, "onset_of_direct_absorption_at_10_per_μm_eV": 4.65, "direct_absorption_at_589_nm_per_μm": 0, "efficiency_of_an_ideal_solar_cell_0.5_μm_thick_by_direct_absorption_percent": 0.1}, "ground_state": {"method": "r²SCAN+U+rVV10", "program": "dft", "energy_above_hull_meV_per_atom": 45, "magnetic_order": "ferrimagnetic"}, "notes_on_the_results": {"notes": ["Every transition is moved up by 1.05 eV, which makes the least direct gap 3.89 eV, as in HSE06. The band gap in HSE06 is 3.84 eV, and without a phonon or the flip of a spin nothing is absorbed between the two.", "The transition across r²SCAN+U+rVV10's least direct gap, at a point near k = (0.33, 0.05, −0.33), is weak: its Kane energy 2|p|²/m is 0.06 eV, as a mean over polarisations. The first transition at that point whose mean Kane energy is 1 eV or more lies 2.19 eV higher.", "The polarisations' onsets lie close together: their spread, from where one reaches 1 per μm to where all do, is 0.02 eV.", "Up to 11 eV, the mean ε₂, smoothed by 0.1 eV, has 5 peaks, of which the lowest in energy and the most prominent are 0.60 at 4.2 eV, 2.0 at 5.2 eV, 3.3 at 6.5 eV and 1.6 at 8.7 eV.", "The remaining notes are on the crystal's structure and ground state.", "The crystal's relaxation began in space group P312 with 9 atoms in the primitive cell, and didn't keep that symmetry."]}, "run_times": {"this_property": ["HSE06 single point with band energies (9 atoms, 36 k-points, bands at 8 k-points, spin-polarised): 3.4 min on 16 vCPUs (Intel Xeon).", "r²SCAN+U+rVV10 single point with independent-particle optics (9 atoms, 144 k-points, 72-point k-mesh for the optics, 98 bands, k·p interpolation between the k-points, spin-polarised): 92 s on 16 vCPUs (Intel Xeon).", "r²SCAN+U+rVV10 single point with independent-particle optics (9 atoms, 144 k-points, 1 k-point for the optics, 30 empty bands, spin-polarised): 70 s on 16 vCPUs (Intel Xeon).", "Together these used 98 vCPU-minutes."]}}